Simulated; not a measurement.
{"formula": "C10H4I2O3", "space_group": "P-1", "property": "spin–orbit splittings at the band edges", "method": {"name": "r²SCAN with spin–orbit coupling", "program": "dft", "known_error": "In our tests on 11 semiconductors with no atom heavier than tellurium, r²SCAN's split-off energies were typically 5% under the measured ones (in Carrier and Wei, arXiv:cond-mat/0403409), while its gaps are usually too narrow, and its spin splittings have had only one test against measurement (Sakano et al., arXiv:1205.3005)."}, "notes": ["The bands, and so the gap, were made self-consistent with spin–orbit coupling, with no atom moved.", "The crystal has an inversion, which with time reversal keeps every level twofold, so no band's spins are split.", "Coordinates of k are in the reciprocal axes of the conventional cell.", "The remaining notes are on the crystal's structure and ground state.", "In a crystal of molecules, the gap in r²SCAN+rVV10 was typically 35 to 45% narrower than by G₀W₀ in our tests."], "structure": {"cell": {"a": 7.116, "b": 8.68, "c": 9.678, "alpha": 64.24, "beta": 76.49, "gamma": 69.02}, "sites": [["C", "2i", 0.0087, 0.2919, 0.3738], ["C", "2i", 0.0175, 0.5374, 0.7315], ["C", "2i", 0.1032, 0.4966, 0.1192], ["C", "2i", 0.1575, 0.3882, 0.6941], ["C", "2i", 0.2169, 0.622, 0.4376], ["C", "2i", 0.258, 0.4416, 0.5361], ["C", "2i", 0.3091, 0.6748, 0.2869], ["C", "2i", 0.3923, 0.3121, 0.4826], ["C", "2i", 0.4417, 0.5449, 0.2344], ["C", "2i", 0.4806, 0.3643, 0.3328], ["H", "2i", 0.1116, 0.1765, 0.3512], ["H", "2i", 0.0855, 0.6396, 0.0477], ["H", "2i", 0.4218, 0.1732, 0.5612], ["H", "2i", 0.4839, 0.4158, 0.8818], ["O", "2i", 0.0852, 0.7535, 0.4847], ["O", "2i", 0.1894, 0.2309, 0.784], ["O", "2i", 0.2151, 0.3799, 0.0745], ["I", "2i", 0.2537, 0.9435, 0.1416], ["I", "2i", 0.3311, 0.8324, 0.7495]], "relaxed_in": "r²SCAN+rVV10", "starting_structure": "a measured one from the Crystallography Open Database"}, "values": {"r²SCAN_gap_without_the_coupling_eV": 2.28, "r²SCAN_gap_with_the_coupling_eV": 2.2, "valence_top_at": "near k = (−0.04, 0.37, 0.25)", "conduction_bottom_at": "near k = (0.51, 0.33, −0.02)", "valence_spin_splitting_meV": 0, "valence_spin_splitting_coefficient_α_eV_Å": 0, "conduction_spin_splitting_meV": 0, "conduction_spin_splitting_coefficient_α_eV_Å": 0}, "ground_state": {"method": "r²SCAN+rVV10", "program": "dft", "energy_above_hull_meV_per_atom": 328, "magnetic_order": "none"}, "notes_on_the_results": {"notes": ["Without the coupling, neither edge is a threefold level that lies clear of the other bands, so no split-off energy is given."]}, "run_times": {"this_property": ["r²SCAN single point, 2 runs (38 atoms): 12 s (24 k-points) and 25 s (80 k-points) on 16 vCPUs (Intel Xeon).", "r²SCAN single point with band energies, 3 runs (38 atoms, 24 k-points): from 14 s (bands at 30 k-points) to 70 s (bands at 93 k-points) on 16 vCPUs (Intel Xeon), summing to 1.7 min.", "r²SCAN+SOC single point with band energies (38 atoms, 24 k-points, with a search for the band edges over many further k-points): 23 s on 16 vCPUs (Intel Xeon).", "Together these used 43 vCPU-minutes."]}}